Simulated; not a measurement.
{"formula": "Pb8Y6OF32", "space_group": "R-3", "property": "effective masses", "method": {"name": "r²SCAN without spin–orbit coupling or phonons, as the bare bands' conductivity masses, averaged over each edge's carriers at 300 K", "program": "The DFT code and BoltzTraP2 26.3.1"}, "notes": ["A carrier's mass is the harmonic mean over directions.", "The distance to the next band is the least at one k-point, among the states within 0.1 eV of the edge.", "A density-of-states mass gives the effective density of states at 300 K, and can lie under the conductivity mass where a band isn't parabolic.", "Spin–orbit coupling on its heavy atoms can change the masses markedly.", "Values are capped at 50 mₑ. A heavier mass is only rough, and the interpolation's noise can make it far too light.", "Coordinates of k are in the reciprocal axes of the conventional cell.", "The remaining notes are on the crystal's structure and ground state.", "The gap of a halide in r²SCAN is typically 25 to 35% too narrow, by our tests.", "With spin–orbit coupling a gap in r²SCAN is usually too narrow, so it needn't be nearer the real one than the gap without."], "caution": "Some of these results are doubtful; see the notes after them.", "structure": {"cell": {"a": 10.935, "c": 19.938}, "sites": [["Pb", "6c", 0, 0, 0.2665], ["Pb", "18f", 0.0383, 0.2124, 0.9213], ["Y", "18f", 0.0588, 0.2541, 0.4135], ["O", "3a", 0, 0, 0], ["F", "6c", 0, 0, 0.1421], ["F", "18f", 0.047, 0.5777, 0.1667], ["F", "18f", 0.0419, 0.257, 0.0433], ["F", "18f", 0.0367, 0.158, 0.6132], ["F", "18f", 0.0362, 0.2313, 0.7795], ["F", "18f", 0.0574, 0.2543, 0.2974]], "relaxed_in": "r²SCAN", "starting_structure": "a measured one from the Crystallography Open Database"}, "values": {"electron_mass_mₑ": 7.2, "electron_masses_by_direction_mₑ": {"in the ab plane": 5.9, "along c": 13}, "electron_density_of_states_mass_mₑ": 10, "effective_density_of_conduction_states_at_300_K_per_cm3": 8.3e+20, "conduction_bottom_at": "zone-boundary point k = (0.5, 0, 0.5)", "distance_to_the_next_conduction_band_eV": 0.0, "hole_mass_mₑ": "over 50", "hole_masses_by_direction_mₑ": {"in the ab plane": "over 50", "along c": "over 50"}, "hole_density_of_states_mass_mₑ": 25, "effective_density_of_valence_states_at_300_K_per_cm3": 3.1e+21, "valence_top_at": "Γ", "distance_to_the_next_valence_band_eV": 0.0}, "ground_state": {"method": "r²SCAN", "program": "dft", "energy_above_hull_meV_per_atom": 22, "magnetic_order": "none"}, "notes_on_the_results": {"notes": ["The valence band comes within 0.02 eV of its top at the zone-boundary point k = (0.5, 0, 0.5) too.", "Holes, whose edge lies at Γ: 120 mₑ in the ab plane and 70 along c, with a harmonic mean of 97. Their band comes within 0.02 eV of that edge at the zone-boundary point k = (0.5, 0, 0.5), where the gap counts as direct. Their density-of-states mass, with all bands and valleys, is 24.7 mₑ. Two bands meet at the edge, to within 5 meV.", "HSE06 puts the conduction bottom at Γ, so the electrons' masses may differ from these.", "The remaining notes are on the crystal's structure and ground state.", "The ground state's band edges weren't searched for again with spin–orbit coupling, so its gap with that may be too wide."], "on_the_method": {"known_error": "We have no test on bands as narrow as its electrons' and holes', whose masses depend strongly on the functional, and whose real carriers often hop as small polarons."}}, "run_times": {"this_property": ["r²SCAN single point with band energies, 5 runs (47 atoms, 3×3×3 k-mesh): from 12 s (bands at 16 k-points) to 3.7 min (bands at 320 k-points) on 16 vCPUs, summing to 8.3 min.", "BoltzTraP2, band interpolation and Boltzmann transport (47 atoms, 10 bands, 289 irreducible k-points): 4 s on 4 vCPUs (Intel Xeon).", "Together these used 2.2 vCPU-hours."]}}